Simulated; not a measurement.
{"formula": "La3Au3Bi4", "space_group": "I-43d", "property": "electric field gradients and quadrupole couplings", "method": {"name": "r²SCAN+rVV10", "program": "dft", "known_error": "These runs use's own PAW data, which differ from the ground state's."}, "notes": ["Spin–orbit coupling is left out, which can move the gradients at and beside Au and Bi. In our tests it moved some heavy elements' by next to nothing, and Bi's in Bi₂Se₃ by over half.", "The remaining notes are on the crystal's structure and ground state.", "The ground state's band edges weren't searched for again with spin–orbit coupling, so its gap with that may be too wide. The ground state's two gaps alone don't show whether spin–orbit coupling has inverted the bands.", "Without spin–orbit coupling, the gap in r²SCAN+rVV10 of a compound of Pb, Bi or Po can be far wider than the real one, as it is in PbTe and Bi₂Te₃.", "With spin–orbit coupling a gap in r²SCAN+rVV10 is usually too narrow, unless the bands are inverted, so it needn't be nearer the real one than the gap without."], "structure": {"cell": {"a": 10.334}, "sites": [["La", "12a", 0.375, 0, 0.25], ["Au", "12b", 0.875, 0, 0.25], ["Bi", "16c", 0.0874, 0.0874, 0.0874]], "relaxed_in": "r²SCAN+rVV10", "starting_structure": "a calculated one from the Materials Project"}, "values": {"sites": {"La": {"Vzz_1e21_V_per_m2": 4.45, "asymmetry": 0.0, "isotope": "139La", "quadrupole_coupling_size_MHz": 22.2, "highest_NQR_line_MHz": 4.75}, "Au": {"Vzz_1e21_V_per_m2": -2.87, "asymmetry": 0.0, "isotope": "197Au", "quadrupole_coupling_size_MHz": 37.9, "highest_NQR_line_MHz": 19.0}, "Bi": {"Vzz_1e21_V_per_m2": -48.6, "asymmetry": 0.0, "Vzz_axis": "along ⟨111⟩", "isotope": "209Bi", "quadrupole_coupling_size_MHz": 496, "highest_NQR_line_MHz": 82.6}}}, "ground_state": {"method": "r²SCAN+rVV10", "program": "dft", "energy_above_hull_meV_per_atom": 0, "magnetic_order": "none"}, "notes_on_the_results": {"notes": ["The gradients are for atoms at rest. Vzz is the tensor's principal value of largest size. A coupling is the size of eQVzz/h, for the isotope's tabulated quadrupole moment Q (Stone, IAEA, INDC(NDS)-0833, 2021, and for Bi arXiv:2503.19488).", "Among the atoms of Bi, Vzz lies along 4 different directions.", "By Löwdin's projections in the DFT code, Bi's p orbital along the axis of Vzz holds 1.34 electrons, and the two across it 1.16 each on average. These counts move charge from anions to cations, so they compare only between sites with like neighbours, and to about 0.03 electron. In our tests an imbalance of under 0.2 electron followed the gradient poorly.", "The gradient at Au is less sure than the known error says. Those of linear gold(I) were 11 to 38% too small, and those of square-planar gold(III) up to 1.9 mm/s off, most of all where the measured one is near zero."]}, "run_times": {"this_property": ["r²SCAN+rVV10 single point with electric field gradients (20 atoms, 5×5×5 k-mesh): 28 s on 4 vCPUs (Intel Xeon).", "r²SCAN+rVV10 single point (20 atoms, 5×5×5 k-mesh): 74 s on 4 vCPUs (AMD EPYC).", "Together these used 6.8 vCPU-minutes."]}}